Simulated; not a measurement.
{"series": "Responses to fields and strains: Al0.75Sc0.25N with 4 X on cation sites and 4 Si on cation sites, in a cell of 48 formula units, stress-free", "what_changes": "the element X", "about": "These values are gathered from the members' own records, and the series may have further members that aren't given here. A pair of members is compared in the methods that have both. The methods disagree on it if two put it in opposite orders, each by more than any stated margin, and it's otherwise too close to tell if one is within that margin. Signs are counted likewise. A percentage is null where the mean size is within the margin. Agreement between methods doesn't show that they're right.", "quantities": [{"quantity": "the wurtzite phase's static permittivity along c", "methods_and_checks": ["DFT, for one domain at 0 K, from structures that the learned potential PET-MAD proposed. Each functional has its own relaxations. Against measurements, the static permittivity of stress-free cells in r²SCAN+rVV10 had errors of −35 to +15% (9 values) in AlN and its alloys."], "members": [{"member": "Mg", "r²SCAN+rVV10": 12.6, "r²SCAN": 12.63, "PBEsol": 13.5, "LDA": 13.26, "HSE06": 12.49}, {"member": "Zn", "r²SCAN+rVV10": 12.7, "r²SCAN": 12.75, "PBEsol": 13.58, "LDA": 13.31, "HSE06": 12.58}], "agreement": {"margin": 0.05, "all methods": {"on_each_member's_sign": {"agree": 2, "disagree": 0}, "on_each_pair's_order": {"agree": 0, "disagree": 0, "too_close_to_tell": 1}}, "r²SCAN against r²SCAN+rVV10": {"on_each_member's_sign": {"agree": 2, "disagree": 0}, "on_each_pair's_order": {"agree": 1, "disagree": 0}, "mean_difference": 0.04, "mean_absolute_difference_as_percent_of_the_mean_size": 0.3, "mean_absolute_difference_in_changes_between_members_as_percent_of_their_mean_size": 20.0}, "PBEsol against r²SCAN+rVV10": {"on_each_member's_sign": {"agree": 2, "disagree": 0}, "on_each_pair's_order": {"agree": 1, "disagree": 0}, "mean_difference": 0.89, "mean_absolute_difference_as_percent_of_the_mean_size": 7.0, "mean_absolute_difference_in_changes_between_members_as_percent_of_their_mean_size": 20.0}, "LDA against r²SCAN+rVV10": {"on_each_member's_sign": {"agree": 2, "disagree": 0}, "on_each_pair's_order": {"agree": 0, "disagree": 0, "too_close_to_tell": 1}, "mean_difference": 0.635, "mean_absolute_difference_as_percent_of_the_mean_size": 5.0, "mean_absolute_difference_in_changes_between_members_as_percent_of_their_mean_size": 50.0}, "HSE06 against r²SCAN+rVV10": {"on_each_member's_sign": {"agree": 2, "disagree": 0}, "on_each_pair's_order": {"agree": 1, "disagree": 0}, "mean_difference": -0.115, "mean_absolute_difference_as_percent_of_the_mean_size": 0.9, "mean_absolute_difference_in_changes_between_members_as_percent_of_their_mean_size": 10.0}}}, {"quantity": "the wurtzite phase's e33, in C/m²", "methods_and_checks": ["DFT, for one domain at 0 K, from structures that the learned potential PET-MAD proposed. Each functional has its own relaxations. Against measurements, the constants e of stress-free cells in r²SCAN+rVV10 had errors of −13 to +24% (14 values) in AlN and its alloys."], "members": [{"member": "Mg", "r²SCAN+rVV10": 2.27, "r²SCAN": 2.19, "PBEsol": 2.39, "LDA": 2.52, "HSE06": 2.27}, {"member": "Zn", "r²SCAN+rVV10": 2.13, "r²SCAN": 2.05, "PBEsol": 2.24, "LDA": 2.36, "HSE06": 2.13}], "agreement": {"margin": 0.015, "all methods": {"on_each_member's_sign": {"agree": 2, "disagree": 0}, "on_each_pair's_order": {"agree": 1, "disagree": 0}}, "r²SCAN against r²SCAN+rVV10": {"on_each_member's_sign": {"agree": 2, "disagree": 0}, "on_each_pair's_order": {"agree": 1, "disagree": 0}, "mean_difference": -0.08, "mean_absolute_difference_as_percent_of_the_mean_size": 3.6, "mean_absolute_difference_in_changes_between_members_as_percent_of_their_mean_size": 0.0}, "PBEsol against r²SCAN+rVV10": {"on_each_member's_sign": {"agree": 2, "disagree": 0}, "on_each_pair's_order": {"agree": 1, "disagree": 0}, "mean_difference": 0.115, "mean_absolute_difference_as_percent_of_the_mean_size": 5.2, "mean_absolute_difference_in_changes_between_members_as_percent_of_their_mean_size": 7.1}, "LDA against r²SCAN+rVV10": {"on_each_member's_sign": {"agree": 2, "disagree": 0}, "on_each_pair's_order": {"agree": 1, "disagree": 0}, "mean_difference": 0.24, "mean_absolute_difference_as_percent_of_the_mean_size": 10.9, "mean_absolute_difference_in_changes_between_members_as_percent_of_their_mean_size": 14.3}, "HSE06 against r²SCAN+rVV10": {"on_each_member's_sign": {"agree": 2, "disagree": 0}, "on_each_pair's_order": {"agree": 1, "disagree": 0}, "mean_difference": 0.0, "mean_absolute_difference_as_percent_of_the_mean_size": 0.0, "mean_absolute_difference_in_changes_between_members_as_percent_of_their_mean_size": 0.0}}}, {"quantity": "the wurtzite phase's d33 with its plane clamped, in pm/V", "methods_and_checks": ["DFT, for one domain at 0 K, from structures that the learned potential PET-MAD proposed. Each functional has its own relaxations. Against measurements, the constants d of stress-free cells in r²SCAN+rVV10 had errors of −22 to +28% (9 values) in AlN and its alloys."], "members": [{"member": "Mg", "r²SCAN+rVV10": 9.53, "r²SCAN": 9.13, "PBEsol": 11.18, "LDA": 11.49, "HSE06": 9.59}, {"member": "Zn", "r²SCAN+rVV10": 8.32, "r²SCAN": 7.98, "PBEsol": 9.65, "LDA": 9.83, "HSE06": 8.41}], "agreement": {"margin": 0.05, "all methods": {"on_each_member's_sign": {"agree": 2, "disagree": 0}, "on_each_pair's_order": {"agree": 1, "disagree": 0}}, "r²SCAN against r²SCAN+rVV10": {"on_each_member's_sign": {"agree": 2, "disagree": 0}, "on_each_pair's_order": {"agree": 1, "disagree": 0}, "mean_difference": -0.37, "mean_absolute_difference_as_percent_of_the_mean_size": 4.1, "mean_absolute_difference_in_changes_between_members_as_percent_of_their_mean_size": 5.0}, "PBEsol against r²SCAN+rVV10": {"on_each_member's_sign": {"agree": 2, "disagree": 0}, "on_each_pair's_order": {"agree": 1, "disagree": 0}, "mean_difference": 1.49, "mean_absolute_difference_as_percent_of_the_mean_size": 16.7, "mean_absolute_difference_in_changes_between_members_as_percent_of_their_mean_size": 26.4}, "LDA against r²SCAN+rVV10": {"on_each_member's_sign": {"agree": 2, "disagree": 0}, "on_each_pair's_order": {"agree": 1, "disagree": 0}, "mean_difference": 1.74, "mean_absolute_difference_as_percent_of_the_mean_size": 19.4, "mean_absolute_difference_in_changes_between_members_as_percent_of_their_mean_size": 37.2}, "HSE06 against r²SCAN+rVV10": {"on_each_member's_sign": {"agree": 2, "disagree": 0}, "on_each_pair's_order": {"agree": 1, "disagree": 0}, "mean_difference": 0.075, "mean_absolute_difference_as_percent_of_the_mean_size": 0.8, "mean_absolute_difference_in_changes_between_members_as_percent_of_their_mean_size": 2.5}}}, {"quantity": "the wurtzite phase's thickness coupling kt², in %", "methods_and_checks": ["DFT, for one domain at 0 K, from structures that the learned potential PET-MAD proposed. Each functional has its own relaxations. Against measurements, the coupling of stress-free cells in r²SCAN+rVV10 had errors of −4 to +94% (7 values) in AlN and its alloys."], "members": [{"member": "Mg", "r²SCAN+rVV10": 16.2, "r²SCAN": 15.1, "PBEsol": 18.3, "LDA": 19.8, "HSE06": 16.4}, {"member": "Zn", "r²SCAN+rVV10": 13.6, "r²SCAN": 12.6, "PBEsol": 15.3, "LDA": 16.5, "HSE06": 13.9}], "agreement": {"margin": 0.15, "all methods": {"on_each_member's_sign": {"agree": 2, "disagree": 0}, "on_each_pair's_order": {"agree": 1, "disagree": 0}}, "r²SCAN against r²SCAN+rVV10": {"on_each_member's_sign": {"agree": 2, "disagree": 0}, "on_each_pair's_order": {"agree": 1, "disagree": 0}, "mean_difference": -1.05, "mean_absolute_difference_as_percent_of_the_mean_size": 7.0, "mean_absolute_difference_in_changes_between_members_as_percent_of_their_mean_size": 3.8}, "PBEsol against r²SCAN+rVV10": {"on_each_member's_sign": {"agree": 2, "disagree": 0}, "on_each_pair's_order": {"agree": 1, "disagree": 0}, "mean_difference": 1.9, "mean_absolute_difference_as_percent_of_the_mean_size": 12.8, "mean_absolute_difference_in_changes_between_members_as_percent_of_their_mean_size": 15.4}, "LDA against r²SCAN+rVV10": {"on_each_member's_sign": {"agree": 2, "disagree": 0}, "on_each_pair's_order": {"agree": 1, "disagree": 0}, "mean_difference": 3.25, "mean_absolute_difference_as_percent_of_the_mean_size": 21.8, "mean_absolute_difference_in_changes_between_members_as_percent_of_their_mean_size": 26.9}, "HSE06 against r²SCAN+rVV10": {"on_each_member's_sign": {"agree": 2, "disagree": 0}, "on_each_pair's_order": {"agree": 1, "disagree": 0}, "mean_difference": 0.25, "mean_absolute_difference_as_percent_of_the_mean_size": 1.7, "mean_absolute_difference_in_changes_between_members_as_percent_of_their_mean_size": 3.8}}}, {"quantity": "the wurtzite phase's C33, in GPa", "methods_and_checks": ["DFT, for one domain at 0 K, from structures that the learned potential PET-MAD proposed. Each functional has its own relaxations. Against measurements, the stiffness of stress-free cells in r²SCAN+rVV10 had errors of −16 to +14% (19 values) in AlN and its alloys."], "members": [{"member": "Mg", "r²SCAN+rVV10": 238.0, "r²SCAN": 240.0, "PBEsol": 214.0, "LDA": 220.0, "HSE06": 237.0}, {"member": "Zn", "r²SCAN+rVV10": 256.0, "r²SCAN": 257.0, "PBEsol": 233.0, "LDA": 240.0, "HSE06": 253.0}], "agreement": {"margin": 1.5, "all methods": {"on_each_member's_sign": {"agree": 2, "disagree": 0}, "on_each_pair's_order": {"agree": 1, "disagree": 0}}, "r²SCAN against r²SCAN+rVV10": {"on_each_member's_sign": {"agree": 2, "disagree": 0}, "on_each_pair's_order": {"agree": 1, "disagree": 0}, "mean_difference": 1.5, "mean_absolute_difference_as_percent_of_the_mean_size": 0.6, "mean_absolute_difference_in_changes_between_members_as_percent_of_their_mean_size": 5.6}, "PBEsol against r²SCAN+rVV10": {"on_each_member's_sign": {"agree": 2, "disagree": 0}, "on_each_pair's_order": {"agree": 1, "disagree": 0}, "mean_difference": -23.5, "mean_absolute_difference_as_percent_of_the_mean_size": 9.5, "mean_absolute_difference_in_changes_between_members_as_percent_of_their_mean_size": 5.6}, "LDA against r²SCAN+rVV10": {"on_each_member's_sign": {"agree": 2, "disagree": 0}, "on_each_pair's_order": {"agree": 1, "disagree": 0}, "mean_difference": -17.0, "mean_absolute_difference_as_percent_of_the_mean_size": 6.9, "mean_absolute_difference_in_changes_between_members_as_percent_of_their_mean_size": 11.1}, "HSE06 against r²SCAN+rVV10": {"on_each_member's_sign": {"agree": 2, "disagree": 0}, "on_each_pair's_order": {"agree": 1, "disagree": 0}, "mean_difference": -2.0, "mean_absolute_difference_as_percent_of_the_mean_size": 0.8, "mean_absolute_difference_in_changes_between_members_as_percent_of_their_mean_size": 11.1}}}]}